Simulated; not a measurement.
{"formula": "NaYMnWO6", "space_group": "P2_1", "property": "refractive index and optical absorption", "method": {"name": "r²SCAN+U by independent particles, moved to HSE06's gap, without excitons, local fields, phonons or spin–orbit coupling", "program": "dft", "known_error": "We have no test on magnets, and in our tests on 54 other crystals with direct gaps over 1.2 eV, it missed the refractive index measured below the gap by 3% on average."}, "notes": ["In a magnet one shift for all transitions is crude, and those within an ion's own shell, which colour many such crystals, are missing. If p, d or f levels of W form a band edge, spin–orbit coupling mixes them, which can brighten a weak or forbidden transition, though not one that parity forbids, and can shrink the spread between polarisations.", "Spin–orbit coupling, which is left out, narrows the band gap by an estimated 0.12 eV, and may move the onsets by as much.", "The onsets share the error of HSE06's gap. In our tests on 44 magnetic insulators of 3d metals, HSE06 missed the measured gap, mostly an edge of absorption, by 0.7 eV on average, and was usually too wide.", "The remaining notes are on the crystal's structure and ground state.", "In our tests on oxides of divalent Mn or Ni, the gap in r²SCAN with a U was mostly too narrow, by up to 1.8 eV.", "With spin–orbit coupling a gap in r²SCAN+U is usually too narrow, so it needn't be nearer the real one than the gap without.", "r²SCAN+U can choose the wrong magnetic order, or give one to a crystal that really has none."], "caution": "The crystal's structure or ground state is in some doubt; see the notes after the results.", "structure": {"cell": {"a": 5.393, "b": 5.586, "c": 7.897, "beta": 90.22}, "sites": [["Na", "2a", 0.2483, 0, 0.499], ["Y", "2a", 0.234, 0.1001, 0.9989], ["Mn", "2a", 0.2519, 0.545, 0.7432], ["W", "2a", 0.263, 0.5346, 0.2594], ["O", "2a", 0.0306, 0.8428, 0.8193], ["O", "2a", 0.0689, 0.808, 0.1792], ["O", "2a", 0.1694, 0.5729, 0.48], ["O", "2a", 0.3637, 0.4923, 0.0066], ["O", "2a", 0.4092, 0.2303, 0.2844], ["O", "2a", 0.4395, 0.1994, 0.724]], "relaxed_in": "r²SCAN+U (U = 1.7 eV on Mn and 3 eV on W)", "starting_structure": "a calculated one from the Materials Project"}, "values": {"refractive_index_at_long_wavelengths": 2.12, "electronic_permittivity": 4.48, "refractive_index_at_589_nm": 2.2, "refractive_index_at_589_nm_by_polarisation": {"along c": 2.14, "perpendicular to the bc plane": 2.21, "along b": 2.25}, "birefringence_at_long_wavelengths": 0.075, "birefringence_at_589_nm": 0.103, "abbe_number": 16, "onset_of_direct_absorption_at_1_per_μm_eV": 3.46, "onset_above_band_gap_eV": 0.01, "onset_of_direct_absorption_at_10_per_μm_eV": 3.58, "direct_absorption_at_589_nm_per_μm": 0, "efficiency_of_an_ideal_solar_cell_0.5_μm_thick_by_direct_absorption_percent": 1.4}, "ground_state": {"method": "r²SCAN+U", "program": "dft", "energy_above_hull_meV_per_atom": 0, "magnetic_order": "antiferromagnetic"}, "notes_on_the_results": {"notes": ["Every transition is moved up by 0.83 eV, which makes the least direct gap 3.45 eV, as in HSE06. That is also its band gap.", "The transition across r²SCAN+U's least direct gap is weak: its Kane energy 2|p|²/m is 0.30 eV, as a mean over polarisations. That is summed over the 2 transitions within about 0.03 eV of the lowest. The first transition at that point whose mean Kane energy is 1 eV or more lies 2.10 eV higher.", "Some polarisation reaches 1 per μm at 3.45 eV, and at 3.53 eV all of them do, a spread of 0.08 eV. The first polarisation lies at 14° from c and the last at 16° from a, 88° apart.", "Up to 10 eV, the mean ε₂, smoothed by 0.1 eV, has peaks of 4.0 at 3.9 eV and 5.7 at 6.1 eV.", "The remaining notes are on the crystal's structure and ground state.", "The ground state's band edges weren't searched for again with spin–orbit coupling, so its gap with that may be too wide."]}, "run_times": {"this_property": ["HSE06 single point with band energies (40 atoms, 16 k-points, bands at 2 k-points, spin-polarised): 2.4 min on 32 vCPUs (AMD EPYC).", "r²SCAN+U single point with independent-particle optics (40 atoms, 96 k-points, 338 bands, k·p interpolation between the k-points, spin-polarised): 4.7 min on 16 vCPUs (AMD EPYC).", "r²SCAN+U single point with independent-particle optics (40 atoms, 96 k-points, 1 k-point for the optics, 120 empty bands, spin-polarised): 1.9 min on 16 vCPUs (AMD EPYC).", "Together these used 3.0 vCPU-hours."]}}